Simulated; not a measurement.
{"material": "amorphous SiO₂/largely crystalline HfO₂ with an oxide layer of 75% Tb and 25% P", "family": "dipole layers between amorphous silica and largely crystalline hafnia", "design": {"dopant": "Tb", "codopant": "P", "share": 25}, "added_cations_1e14_per_cm2": {"P": 1.81, "Tb": 5.44}, "method": "Learned potentials made this structure. NEP89 quenched the two films, and PET-MAD relaxed them, and then, with every mass set to 25 u, melted the middle of the stack at 5000 K, held it at 3200 K for 4.5 ps, cooled it to 1400 K in 9 ps and then to 100 K, and relaxed it. r²SCAN in our DFT code at 500 eV (PAW, Γ point, dipole correction) then relaxed it for up to 12 steps, towards 0.12 eV/Å. Atoms tagged 0 stayed where the potentials put them, and those tagged 2 moved as one body. The undoped stacks' and crystalline oxides' values were calculated beforehand in our DFT code, with the same PAW files. A threshold shift is the vacuum step of a blank, which is the same stack with a layer of HfO₂, less this stack's. The learned potential is poor for open 4f shells, so it melted Y in place of Tb, and only the DFT relaxation tells the two apart. There Tb is trivalent, with its 4f electrons held in the core, so their levels are left out of the gap. In trials with P alone, no chain of bonds joined the silica to the hafnia in 3 of 16 cells. The shift of such a cell is that of two separate faces with the oxide between them, and not of a bonded gate stack.", "check_against_measurements": "This method missed its check: for six elements, differences between mean shifts were 0.32 V off, where 0.25 was allowed and predicting no change gives 0.44. That supports a large change's direction, and not its size. The other quantities are unchecked. No measured shift was compared for P. No measured shift was compared for Tb.", "limits": "There is no silicon channel, gate metal or fixed charge, and the layer was put at the interface by hand. The potentials have no explicit long-range electrostatics. PET-MAD's energies favour large dipoles more than r²SCAN's do, so it probably exaggerates differences between layers. The slab's free faces can set its gap. The melt's height is fixed by an assumed volume for each oxide, which the added thickness mostly repeats.", "note": "This is one small glass. Its step scatters from glass to glass by 0.6 to 1.2 V, depending on the layer, so only the mean of many is a prediction. A state's shares are as our DFT code divides it among the atoms, and another division would give other shares.", "caution": "Some of these results are doubtful; see the notes after them.", "zero_of_the_shifts": "The blank only adds HfO₂ to HfO₂, which should shift nothing, yet its vacuum step lies 0.26 ± 0.05 V from that of the stack with no layer, for an unknown cause. So the zero of these shifts is unsure by about that much, and those from the blank were mostly more negative than the measured ones.", "threshold_shift_of_all_cells_V": {"mean": -0.314, "standard_error": 0.079, "cells": 126, "mean_from_the_stack_with_no_layer": -0.048}, "r2SCAN": {"vacuum_step_hafnia_less_silica_eV": -0.285, "slab_gap_eV": 4.067, "highest_filled_state_shares": {"Si": 0.0, "O": 0.96, "Hf": 0.04, "P": 0.0, "Tb": 0.0}, "lowest_empty_state_shares": {"Si": 0.0, "O": 0.39, "Hf": 0.57, "P": 0.01, "Tb": 0.03}, "threshold_shift_V": -0.676, "largest_force_left_eV_per_angstrom": 0.146, "dopants": {"P": {"effective_coordination_number": 3.88, "oxygen_bond_angstrom": 1.537, "share_of_its_oxygens_on_Si": 0.25, "share_of_its_oxygens_on_Hf": 0.38}, "Tb": {"effective_coordination_number": 5.19, "oxygen_bond_angstrom": 2.272, "share_of_its_oxygens_on_Si": 0.43, "share_of_its_oxygens_on_Hf": 0.43}}, "Si_O_Si_bridges": 43, "oxygens_on_one_Si": 10, "O_O_bonds": 0}, "structure_from_the_learned_potentials": {"cell_angstrom": [10.5, 10.5, 29.0], "elements": "Si O Si O O Si Si O Si O O O O Si O Si O O O O Si O Si O O Si Si Si O O O O Si O O Si O O O Si O O O Si O Si O O O O O O O Si Si O O O O O O O Si Si Si O Si O O Si O O Hf Hf Hf Hf Hf O O O Hf Hf O Hf Hf O O O O O O Hf O O O O O O Hf Hf O Hf O O O O O O Hf O O O Hf O Hf O Hf Hf O O O O O Hf O Hf O O O O O Hf Hf O Hf Hf O O O O O O O O O O O P O O O Tb O O Tb O O P Tb O O Tb O Tb O Tb", "tags": "1111001010010000000001011110000101010010101000101011001100011111111100112221222221112211211212121111121211121212221211212212121212211221211121221111111111111111111111", "positions_angstrom": [[7.404, 4.873, 8.893], [9.021, 1.964, 12.307], [0.916, 4.863, 13.051], [2.856, 1.557, 12.007], [0.617, 8.298, 5.521], [5.634, 7.336, 8.201], [6.081, 4.424, 11.56], [6.863, 6.361, 8.651], [10.232, 8.659, 11.559], [8.092, 10.269, 7.597], [0.619, 5.64, 5.656], [5.076, 8.009, 9.55], [3.835, 1.949, 5.03], [0.667, 4.243, 6.486], [4.625, 6.351, 7.375], [8.202, 0.136, 6.002], [4.425, 3.103, 7.272], [7.179, 9.641, 5.19], [0.771, 4.534, 8.085], [8.822, 2.155, 8.231], [4.677, 1.736, 8.11], [4.647, 5.135, 11.407], [8.435, 2.931, 6.864], [2.589, 8.745, 9.199], [7.088, 5.518, 12.32], [3.246, 5.812, 11.097], [3.058, 0.915, 10.553], [1.352, 7.004, 6.116], [7.817, 1.752, 5.88], [5.42, 7.312, 5.029], [9.778, 3.491, 6.164], [0.058, 8.995, 9.999], [3.579, 0.453, 5.673], [6.041, 3.046, 12.374], [2.006, 3.444, 6.054], [3.763, 8.557, 10.293], [9.753, 10.49, 5.522], [1.272, 7.04, 7.75], [3.365, 7.433, 11.402], [5.799, 8.831, 5.595], [3.985, 10.063, 10.902], [2.869, 7.014, 5.568], [9.991, 4.998, 12.165], [7.788, 0.97, 8.645], [6.238, 1.427, 8.434], [0.658, 9.84, 6.018], [8.791, 5.15, 9.717], [2.009, 0.063, 5.464], [6.521, 4.094, 10.003], [0.725, 9.852, 7.627], [7.971, 0.578, 10.2], [9.5, 10.028, 12.115], [3.978, 0.544, 7.251], [3.627, 3.347, 5.876], [9.624, 5.924, 10.873], [1.635, 0.541, 9.871], [5.976, 8.555, 7.188], [4.214, 4.76, 5.277], [7.401, 4.099, 7.387], [2.18, 5.15, 12.087], [9.198, 7.39, 11.467], [3.932, 1.837, 9.556], [7.076, 6.433, 13.742], [1.375, 5.842, 8.849], [8.348, 0.622, 11.772], [2.841, 5.602, 9.521], [1.231, 9.632, 9.125], [0.971, 5.971, 14.236], [4.566, 9.791, 5.112], [4.319, 6.324, 5.772], [0.776, 3.327, 13.497], [0.513, 6.261, 10.124], [6.769, 4.364, 22.439], [9.356, 2.611, 23.538], [4.106, 9.613, 23.53], [2.684, 4.213, 18.642], [9.358, 9.61, 23.535], [8.209, 0.864, 23.963], [5.36, 6.112, 21.955], [2.638, 6.113, 22.15], [1.522, 4.364, 22.442], [5.475, 6.203, 19.766], [4.252, 4.482, 19.874], [10.498, 2.222, 16.576], [9.355, 6.11, 23.537], [5.4, 4.366, 23.914], [1.005, 7.704, 20.263], [6.312, 2.803, 18.041], [0.15, 7.866, 23.904], [7.03, 10.275, 17.874], [9.334, 4.055, 19.966], [1.522, 7.864, 22.434], [4.158, 1.629, 14.916], [8.208, 4.364, 23.966], [9.205, 5.806, 18.158], [0.149, 4.359, 23.912], [1.108, 2.859, 18.345], [9.128, 0.565, 20.145], [2.355, 7.682, 17.7], [7.204, 1.464, 16.835], [1.342, 0.931, 20.3], [6.771, 7.859, 22.436], [3.449, 7.543, 16.036], [2.635, 2.616, 22.154], [3.609, 2.17, 18.995], [7.25, 10.137, 15.12], [6.574, 7.899, 20.263], [0.111, 2.606, 21.956], [5.355, 2.645, 19.85], [7.89, 6.11, 22.144], [9.964, 1.384, 14.905], [5.357, 2.622, 21.954], [6.773, 0.864, 22.436], [2.635, 9.614, 22.142], [7.498, 9.714, 19.655], [5.398, 0.865, 23.903], [0.209, 9.578, 19.775], [2.246, 0.876, 18.286], [8.209, 7.856, 23.963], [1.399, 4.52, 20.343], [7.885, 2.615, 22.149], [2.959, 7.867, 23.961], [0.213, 0.577, 18.019], [4.106, 2.615, 23.54], [1.384, 5.921, 18.152], [1.52, 0.863, 22.436], [6.464, 5.708, 18.058], [2.959, 0.862, 23.962], [8.797, 2.414, 17.827], [0.108, 9.615, 21.95], [5.4, 7.864, 23.907], [7.895, 4.299, 18.551], [10.206, 2.209, 19.838], [2.958, 4.367, 23.971], [4.108, 6.114, 23.54], [0.061, 5.908, 19.78], [5.358, 9.609, 21.947], [9.926, 3.984, 15.898], [6.452, 0.965, 20.328], [6.713, 4.337, 20.256], [0.115, 6.109, 21.957], [9.121, 8.596, 19.257], [0.149, 0.859, 23.91], [7.882, 9.611, 22.154], [3.509, 4.472, 16.926], [5.154, 9.625, 13.753], [4.046, 6.904, 18.594], [6.661, 9.538, 13.885], [7.234, 8.13, 13.5], [2.281, 10.457, 14.51], [5.706, 6.184, 14.49], [4.898, 5.954, 16.459], [2.033, 1.779, 16.237], [0.863, 7.918, 16.254], [4.922, 1.298, 12.95], [2.082, 9.408, 18.706], [3.524, 0.013, 16.783], [3.06, 0.801, 15.554], [8.719, 3.46, 14.023], [0.963, 8.61, 12.568], [7.242, 2.546, 15.218], [10.041, 6.133, 16.098], [8.37, 5.898, 14.57], [0.662, 1.192, 13.139], [7.02, 0.074, 12.611], [2.028, 8.008, 14.42]]}, "structure_after_r2SCAN": {"cell_angstrom": [10.5, 10.5, 29.0], "elements": "Si O Si O O Si Si O Si O O O O Si O Si O O O O Si O Si O O Si Si Si O O O O Si O O Si O O O Si O O O Si O Si O O O O O O O Si Si O O O O O O O Si Si Si O Si O O Si O O Hf Hf Hf Hf Hf O O O Hf Hf O Hf Hf O O O O O O Hf O O O O O O Hf Hf O Hf O O O O O O Hf O O O Hf O Hf O Hf Hf O O O O O Hf O Hf O O O O O Hf Hf O Hf Hf O O O O O O O O O O O P O O O Tb O O Tb O O P Tb O O Tb O Tb O Tb", "tags": "1111001010010000000001011110000101010010101000101011001100011111111100112221222221112211211212121111121211121212221211212212121212211221211121221111111111111111111111", "positions_angstrom": [[7.264, 4.83, 8.861], [8.887, 1.872, 12.04], [0.608, 4.822, 13.022], [2.883, 1.56, 12.024], [0.617, 8.298, 5.521], [5.634, 7.336, 8.201], [5.839, 4.389, 11.417], [6.863, 6.361, 8.651], [10.031, 8.511, 11.374], [8.092, 10.269, 7.597], [0.619, 5.64, 5.656], [5.025, 8.002, 9.518], [3.835, 1.949, 5.03], [0.667, 4.243, 6.486], [4.625, 6.351, 7.375], [8.202, 0.136, 6.002], [4.425, 3.103, 7.272], [7.179, 9.641, 5.19], [0.771, 4.534, 8.085], [8.822, 2.155, 8.231], [4.677, 1.736, 8.11], [4.267, 4.735, 11.479], [8.435, 2.931, 6.864], [2.47, 8.651, 9.312], [6.665, 5.674, 12.014], [3.074, 5.764, 11.188], [3.073, 0.869, 10.594], [1.352, 7.004, 6.116], [7.817, 1.752, 5.88], [5.42, 7.312, 5.029], [9.778, 3.491, 6.164], [-0.133, 8.999, 9.86], [3.579, 0.453, 5.673], [6.169, 3.087, 12.302], [2.006, 3.444, 6.054], [3.724, 8.492, 10.327], [9.753, 10.49, 5.522], [1.272, 7.04, 7.75], [3.467, 7.339, 11.445], [5.799, 8.831, 5.595], [3.954, 9.998, 10.898], [2.869, 7.014, 5.568], [9.732, 4.932, 12.088], [7.788, 0.97, 8.645], [6.238, 1.427, 8.434], [0.658, 9.84, 6.018], [8.628, 4.93, 9.72], [2.009, 0.063, 5.464], [6.199, 4.111, 9.84], [0.725, 9.852, 7.627], [7.876, 0.393, 10.132], [9.399, 9.879, 12.062], [3.978, 0.544, 7.251], [3.627, 3.347, 5.876], [9.415, 5.845, 10.787], [1.595, 0.472, 9.979], [5.976, 8.555, 7.188], [4.214, 4.76, 5.277], [7.401, 4.099, 7.387], [1.889, 5.344, 12.177], [8.903, 7.326, 11.246], [3.9, 1.781, 9.539], [6.616, 6.326, 13.546], [1.286, 5.858, 8.861], [8.244, 0.459, 11.691], [2.7, 5.62, 9.602], [1.165, 9.603, 9.152], [0.463, 5.828, 14.269], [4.566, 9.791, 5.112], [4.319, 6.324, 5.772], [0.644, 3.268, 13.371], [0.289, 6.231, 10.04], [5.972, 3.965, 22.112], [8.559, 2.212, 23.21], [3.309, 9.214, 23.203], [1.963, 3.847, 18.319], [8.562, 9.212, 23.208], [7.412, 0.466, 23.636], [4.563, 5.713, 21.627], [1.841, 5.714, 21.823], [0.725, 3.965, 22.114], [4.746, 5.784, 19.475], [3.51, 4.081, 19.569], [9.854, 1.886, 16.295], [8.558, 5.711, 23.21], [4.603, 3.968, 23.587], [0.211, 7.303, 19.886], [5.598, 2.42, 17.713], [-0.647, 7.467, 23.576], [6.139, 9.913, 17.575], [8.559, 3.649, 19.642], [0.726, 7.465, 22.107], [3.714, 1.368, 15.018], [7.411, 3.965, 23.638], [8.413, 5.465, 17.927], [-0.648, 3.96, 23.584], [0.375, 2.491, 18.061], [8.346, 0.202, 19.798], [1.611, 7.331, 17.59], [6.518, 1.039, 16.545], [0.561, 0.565, 19.993], [5.974, 7.46, 22.108], [2.747, 7.275, 15.924], [1.838, 2.217, 21.827], [2.871, 1.812, 18.679], [7.179, 9.867, 15.069], [5.812, 7.504, 19.941], [-0.686, 2.207, 21.628], [4.614, 2.258, 19.519], [7.093, 5.711, 21.816], [9.528, 1.244, 14.5], [4.56, 2.223, 21.627], [5.976, 0.465, 22.109], [1.838, 9.216, 21.815], [6.688, 9.326, 19.34], [4.602, 0.466, 23.575], [-0.593, 9.212, 19.435], [1.513, 0.49, 18.05], [7.412, 7.458, 23.636], [0.637, 4.116, 20.02], [7.088, 2.217, 21.822], [2.162, 7.469, 23.634], [-0.502, 0.193, 17.678], [3.309, 2.216, 23.213], [0.601, 5.526, 17.827], [0.723, 0.465, 22.109], [5.718, 5.314, 17.744], [2.162, 0.463, 23.634], [8.076, 2.009, 17.449], [-0.689, 9.216, 21.623], [4.603, 7.465, 23.58], [7.141, 3.907, 18.222], [9.448, 1.834, 19.542], [2.162, 3.968, 23.644], [3.311, 5.715, 23.212], [-0.71, 5.49, 19.481], [4.561, 9.211, 21.62], [9.231, 3.675, 15.699], [5.674, 0.571, 20.006], [5.966, 3.938, 19.929], [-0.682, 5.71, 21.63], [8.318, 8.27, 18.872], [-0.648, 0.46, 23.582], [7.085, 9.212, 21.826], [2.793, 4.166, 16.615], [5.017, 9.7, 13.773], [3.284, 6.49, 18.391], [6.5, 9.434, 13.806], [6.905, 8.001, 13.365], [1.856, 10.287, 14.229], [5.221, 6.07, 14.254], [4.194, 5.686, 16.156], [1.425, 1.456, 16.024], [0.149, 7.75, 16.197], [4.922, 1.429, 13.201], [1.383, 9.065, 18.555], [2.812, -0.406, 16.585], [2.527, 0.525, 15.411], [8.167, 3.18, 13.768], [0.778, 8.214, 12.289], [6.497, 2.051, 14.788], [9.411, 5.868, 15.966], [7.838, 5.626, 14.345], [0.522, 1.221, 12.879], [6.931, -0.025, 12.581], [1.363, 7.916, 14.397]]}, "notes_on_the_results": {"known_limit": "Where our DFT code holds a lanthanide's 4f shell in the core, it uses pslibrary's PAW files with an added f projector. That projector was set by agreement with VASP, so a repeat in VASP isn't wholly independent. "}, "run_times": ["melt and quench of 2 cells with the learned potential PET-MAD, 64 runs (166 atoms): 2,420 to 5,360 s each on 4 vCPUs (AMD EPYC, Intel Xeon).", "r²SCAN relaxation in our DFT code, 128 runs (166 atoms): 146 to 1,028 s each on 16 vCPUs (AMD EPYC, Intel Xeon).", "HSE06 single point in our DFT code, 4 runs (166 atoms): 544 to 955 s each on 16 vCPUs (AMD EPYC, Intel Xeon)."]}